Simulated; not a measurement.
{"formula": "C4H3BrN2O", "space_group": "P2_1/c", "property": "electric field gradients and quadrupole couplings", "method": {"name": "r²SCAN+rVV10", "program": "dft", "known_error": "In our tests on 74 crystals, 83 quadrupole couplings of various elements lay typically 10% from the measured ones, and within 25% four times in five, though small ones can be far off."}, "notes": ["The gradients are for atoms at rest. Vzz is the tensor's principal value of largest size. A coupling is the size of eQVzz/h, for the isotope's tabulated quadrupole moment Q (Stone, IAEA, INDC(NDS)-0833, 2021). A site's number counts its element's sites in the structure's order.", "Our tests had no ²H, and no ¹⁴N in a molecule. Where water or a CH₃, NH₃ or NH₄ group turns, a measured coupling is an average, and can be far smaller.", "The remaining notes are on the crystal's structure and ground state.", "In a crystal of molecules, the gap in r²SCAN+rVV10 was typically 35 to 45% narrower than by G₀W₀ in our tests."], "caution": "Some of these results are doubtful; see the notes after them.", "values": {"sites": {"C1": {"Vzz_1e21_V_per_m2": 2.54, "asymmetry": 0.72}, "C2": {"Vzz_1e21_V_per_m2": 2.23, "asymmetry": 0.97}, "C3": {"Vzz_1e21_V_per_m2": 3.63, "asymmetry": 0.93}, "C4": {"Vzz_1e21_V_per_m2": 4.08, "asymmetry": 0.46}, "H1": {"Vzz_1e21_V_per_m2": 2.0, "asymmetry": 0.21, "isotope": "2H", "quadrupole_coupling_size_MHz": 0.138, "highest_NQR_line_MHz": 0.111}, "H2": {"Vzz_1e21_V_per_m2": 2.65, "asymmetry": 0.05, "isotope": "2H", "quadrupole_coupling_size_MHz": 0.183, "highest_NQR_line_MHz": 0.14}, "H3": {"Vzz_1e21_V_per_m2": 2.69, "asymmetry": 0.06, "isotope": "2H", "quadrupole_coupling_size_MHz": 0.186, "highest_NQR_line_MHz": 0.142}, "O": {"Vzz_1e21_V_per_m2": -13.8, "asymmetry": 0.47, "isotope": "17O", "quadrupole_coupling_size_MHz": 8.53, "highest_NQR_line_MHz": 2.46}, "N1": {"Vzz_1e21_V_per_m2": 3.4, "asymmetry": 0.78, "isotope": "14N", "quadrupole_coupling_size_MHz": 1.68, "highest_NQR_line_MHz": 1.59}, "N2": {"Vzz_1e21_V_per_m2": -7.26, "asymmetry": 0.19, "isotope": "14N", "quadrupole_coupling_size_MHz": 3.59, "highest_NQR_line_MHz": 2.86}, "Br": {"Vzz_1e21_V_per_m2": 80.9, "asymmetry": 0.04, "Vzz_axis": "towards a neighbouring C", "isotope": "79Br", "quadrupole_coupling_size_MHz": 604, "highest_NQR_line_MHz": 302}}}, "structure": {"cell": {"a": 3.837, "b": 17.168, "c": 7.757, "beta": 105.06}, "sites": [["C", "4e", 0.0448, 0.0897, 0.2446], ["C", "4e", 0.1701, 0.2489, 0.2668], ["C", "4e", 0.1582, 0.6385, 0.3829], ["C", "4e", 0.3129, 0.1238, 0.3817], ["H", "4e", 0.2736, 0.7524, 0.4592], ["H", "4e", 0.3747, 0.6199, 0.4955], ["H", "4e", 0.4802, 0.088, 0.4869], ["O", "4e", 0.2144, 0.1801, 0.7737], ["N", "4e", 0.0965, 0.7152, 0.369], ["N", "4e", 0.3776, 0.1992, 0.3906], ["Br", "4e", 0.0451, 0.0182, 0.7603]], "relaxed_in": "r²SCAN+rVV10", "starting_structure": "a measured one from the Crystallography Open Database"}, "ground_state": {"method": "r²SCAN+rVV10", "program": "dft", "energy_above_hull_meV_per_atom": 261, "magnetic_order": "none"}, "notes_on_the_results": {"notes": ["Among the atoms of Br, Vzz lies along 2 different directions.", "By Löwdin's projections, Br's p orbital along the axis of Vzz holds 1.14 electrons, and the two across it 1.94 each on average. These counts move charge from anions to cations, so they compare only between sites with like neighbours, and to about 0.03 electron. In our tests such counts followed large changes of a gradient, but not always those of about 10%.", "Where the asymmetry is near 1, Vzz's sign and axis say little.", "The remaining notes are on the crystal's structure and ground state.", "Its volume ends 6% smaller than in the measured structure from which it began. The calculation leaves out thermal and zero-point expansion."]}, "run_times": {"this_property": ["r²SCAN+rVV10 single point with electric field gradients (44 atoms, 100 k-points): 24 s on 16 vCPUs (Intel Xeon).", "r²SCAN+rVV10 single point (44 atoms, 100 k-points): 36 s on 16 vCPUs (Intel Xeon).", "Together these used 16 vCPU-minutes."]}}